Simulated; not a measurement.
{"subject": "A step of wet etching: the Si–O bond of SiF₂–O in the ring SiF₂O(SiH₂O)₂, attacked in water by H₃PO₄, with 3 further water molecules", "context": "The cluster is a free molecule that stands for one site of strained SiO₂, with no lattice to hold it. The etchant is met in hot phosphoric acid. Clusters and etchants are crossed systematically, so this needn't be a workable etch, and one step's rate isn't a film's etch rate.", "cluster_smiles": "F[Si:1]1(F)O[SiH2]O[SiH2][O:2]1", "etchant_smiles": "[OH:3]P(O)(O)=O", "numbered_atoms": "1 is the centre, 2 leaves it, and 3 or an atom like it attacks. Protons on N, O, S and halogens are free to move, so the names are of the starting forms.", "total_charge": 0, "method": {"search": "A learned potential (OrbMol-v2), with a correction for the solvent that we fitted to DFT, searched at random for the complexes, intermediates and saddles, with protons passing directly or by way of the other molecules. It kept only paths on which the named etchant breaks the named bond, though a water may bind the centre too, and which leave the cluster's other bonds whole. So an attack by another of the molecules, on another bond or on a capping group may be faster. Most of that search ran on a quicker network that we taught to copy the potential, which then refined the lowest. All structures are closed shells, so no path by way of radicals, or of the solid's own electrons and holes, was searched.", "structures_and_vibrations": "B3LYP-D4 in PySCF, in a C-PCM continuum of water with SMD's radii (but at least 2 Å for metals), then converged the lowest candidates, followed each saddle downhill to both its ends by relaxations in short steps, and gave the vibrations, by differences of its forces. Its basis is def2-SVP on H to F, and def2-TZVP on heavier atoms without the main groups' f functions, with diffuse functions on N, chalcogens and halogens. Every structure, vibration and energy here is from DFT or beyond. ", "energies": "Final energies are single points by PySCF, in the def2-TZVPD basis with density fitting, in SMD's continuum of water at 25 °C, with SMD18's radii for Br and I and at least 2 Å for each metal. Elements past Kr have def2's scalar-relativistic core potentials, and there is no other relativity, no spin–orbit coupling and no counterpoise correction. The second continuum is C-PCM, with 1.2 times the van der Waals radii (1.32 Å for H, and at least 2.4 Å for metals) and no surface tensions. The values in a vacuum are on the same structures. There most ions with two or more negative charges don't bind their last electrons, which only the basis holds in. CCSD(T) is a composite estimate of its basis limit in a vacuum, with ωB97M-V's solvation energy added: Hartree–Fock in quadruple zeta, MP2's correlation extrapolated from triple and quadruple zeta (both by PySCF), and Psi4's DLPNO-CCSD(T) less its local MP2 in triple zeta, with its normal cut-offs, but for a tight one on pairs and looser ones on triples. The bases are jun-cc-pV(n+d)Z for H, B to F and Al to Cl, cc-pwCVnZ for the d block, and aug-cc-pwCVnZ less its highest diffuse shell for the heavier p block, with core potentials from Cu on. The d block's outer cores and the heavier p block's d shells are correlated, and other cores are frozen. On 14 small reactions of ours, the local approximation was 0.014 eV (0.6% of their mean size) from canonical CCSD(T) on average, and at most 0.04 eV (3%), and bound every complex a little too weakly.", "charges_and_bond_orders": "Charges, Wiberg's bond orders (both in intrinsic atomic orbitals) and frontier levels are ωB97M-V's in SMD. Atoms are numbered by their lines in that point's own structure, and angles are in degrees.", "free_energies": "A free energy adds to each method's energy the zero-point and thermal terms of a rigid rotor and harmonic oscillator, with Grimme's free-rotor entropy for soft modes, at 1 mol/L. Each state is the lowest arrangement that was found for it, with no symmetry number or entropy of conformers, so values are for one bond. Changes of conformer and of hydrogen bonds, the moves of protons away from an intermediate's centre or within the reactants' and products' complexes, and a metal's uptake of water are all taken to be fast.", "barriers_and_rates": "The barrier is the largest rise in free energy along the path, from the separate reactants, their complex, or any intermediate that is reached before that rise's top. B3LYP-D4, with estimated thermal terms, judges which minima off the path are so reached. But where such a minimum seemed deep enough to raise the barrier, and its way in lay within about 30 kJ/mol of that top, ωB97M-V at 25 °C settles it for all methods. Every method's barrier is along the path that is lowest by ωB97M-V, which needn't be its own lowest. Rates are Eyring's, with no tunnelling or recrossing. The continuum is that of pure water at 25 °C at every temperature, which is a rough stand-in for a hot or concentrated bath, and its own entropy is counted in the energy. Bringing molecules together costs a gas's entropy here, so a barrier from the separate reactants probably grows too fast with temperature, by roughly 15 kJ/mol in 100 K, and these rates give no reliable activation energy."}, "known_errors": "These calculations missed their check against measurements, in every method. On 31 measured rates of molecules in water, ωB97M-V's barriers are 13 kJ/mol (17%) off on average, which is over a hundredfold in rate. It orders 49 of 53 clearly different pairs of molecules' rates rightly, but its differences are about as far off as the measured ones are large. Against 19 etch rates of Si, Ge and their compounds, each taken as one site's barrier, it's 27 kJ/mol (30%) off, and orders only 16 of 21 clear pairs rightly, so it doesn't predict selectivities. Its 22 activation energies are 30 kJ/mol (51%) too low on average. No molecule tested an oxidation, fluoride's attack on Si, or any bond of Si or Ge but Si–O, and nothing tested HfO₂, ZrO₂, a low-k film or any III–V compound but AlN. For Si–O bonds, ωB97M-V's barriers are 13 kJ/mol (19%) too high on average for four methylsiloxanes with H₃O⁺ and OH⁻, but 30 (30%) too low against six etch rates of silica. In our own tests, three new searches in place of the one, with an earlier and less thorough way of following them up, moved 102 barriers by 4 kJ/mol (6%) on average, 13 of them by over 10, and by at most 26. Converging and vibrating the structures again in a triple-zeta basis on every atom moved 21 smaller cases' barriers by 1.2 kJ/mol (1.4%) on average, and by at most 4. The forces leave out the grid's response. Adding it, on a finer grid, moved 34 structures' free energies by 0.3 kJ/mol on average (0.4% of a typical barrier), and by at most 3.", "separate_reactants": {"about": "The zero of every level is the cluster alone at 1 mol/L, and the etchant together with its waters at 1 mol/L, each in the continuum.", "cluster": {"centre": "Si2", "centre's_charge": 2.08, "centre's_neighbours": [{"atoms": "Si2–O8", "group": "O(Si), which leaves", "length_ang": 1.611, "bond_order": 0.76, "charge": -1.02, "hydrogen_bonds_accepted": 0}, {"atoms": "Si2–F1", "group": "F", "length_ang": 1.589, "bond_order": 0.66, "charge": -0.57, "hydrogen_bonds_accepted": 0, "angle_from_the_leaving_atom": 111}, {"atoms": "Si2–F3", "group": "F", "length_ang": 1.589, "bond_order": 0.66, "charge": -0.57, "hydrogen_bonds_accepted": 0, "angle_from_the_leaving_atom": 111}, {"atoms": "Si2–O4", "group": "O(Si)", "length_ang": 1.611, "bond_order": 0.76, "charge": -1.02, "hydrogen_bonds_accepted": 0, "angle_from_the_leaving_atom": 110}], "highest_filled_eV": -11.112, "lowest_empty_eV": 0.717}, "etchant_with_its_waters": {"molecules": "H₃PO₄ + 3 H₂O", "highest_filled_eV": -11.023, "imaginary_modes_counted_as_real_per_cm": ["14i"]}}, "mechanism": "associative: the centre takes a new group, and the bond breaks afterwards", "lowest_path_found": [{"point": "the reactants' complex", "molecules": "Si₃H₄O₃F₂ + H₃PO₄ + 3 H₂O", "free_energy_at_25_C_kJ_per_mol": {"ωB97M-V": 23.9, "PBE0-D3(BJ)": 27.4, "r²SCAN-D4": 23.8, "LC-ωPBE-D3(BJ)": 25.8, "ωB97M-V in C-PCM": 25.8}, "energy_without_thermal_terms_by_ωB97M-V_kJ_per_mol": -36.4, "centre": "Si2", "centre's_charge": 2.06, "centre's_neighbours": [{"atoms": "Si2–O8", "group": "O(Si), which leaves", "length_ang": 1.618, "bond_order": 0.74, "charge": -1.01, "hydrogen_bonds_accepted": 1}, {"atoms": "Si2–F1", "group": "F", "length_ang": 1.597, "bond_order": 0.65, "charge": -0.57, "hydrogen_bonds_accepted": 0, "angle_from_the_leaving_atom": 108}, {"atoms": "Si2–F3", "group": "F", "length_ang": 1.587, "bond_order": 0.66, "charge": -0.56, "hydrogen_bonds_accepted": 0, "angle_from_the_leaving_atom": 112}, {"atoms": "Si2–O4", "group": "O(Si)", "length_ang": 1.608, "bond_order": 0.76, "charge": -1.01, "hydrogen_bonds_accepted": 0, "angle_from_the_leaving_atom": 111}]}, {"point": "saddle 1", "what": "Between the two ends of its descents, Si2–O13 forms.", "unstable_mode_per_cm": "105i", "that_mode_mostly_changes": ["Si2–O13"], "free_energy_at_25_C_kJ_per_mol": {"ωB97M-V": 31.2, "PBE0-D3(BJ)": 35.0, "r²SCAN-D4": 31.6, "LC-ωPBE-D3(BJ)": 31.2, "ωB97M-V in C-PCM": 34.1}, "energy_without_thermal_terms_by_ωB97M-V_kJ_per_mol": -34.2, "centre": "Si2", "centre's_charge": 2.0, "centre's_neighbours": [{"atoms": "Si2–O8", "group": "O(Si), which leaves", "length_ang": 1.638, "bond_order": 0.7, "charge": -1.01, "hydrogen_bonds_accepted": 1}, {"atoms": "Si2–F1", "group": "F", "length_ang": 1.601, "bond_order": 0.65, "charge": -0.56, "hydrogen_bonds_accepted": 0, "angle_from_the_leaving_atom": 119}, {"atoms": "Si2–F3", "group": "F", "length_ang": 1.629, "bond_order": 0.59, "charge": -0.6, "hydrogen_bonds_accepted": 0, "angle_from_the_leaving_atom": 100}, {"atoms": "Si2–O4", "group": "O(Si)", "length_ang": 1.627, "bond_order": 0.73, "charge": -1.02, "hydrogen_bonds_accepted": 0, "angle_from_the_leaving_atom": 114}, {"atoms": "Si2–O13", "group": "O(P)", "length_ang": 2.243, "bond_order": 0.21, "charge": -0.99, "hydrogen_bonds_accepted": 0, "angle_from_the_leaving_atom": 81}]}, {"point": "intermediate 1", "what": "an adduct", "molecules": "Si₃H₇PO₇F₂ + 3 H₂O", "free_energy_at_25_C_kJ_per_mol": {"ωB97M-V": 28.6, "PBE0-D3(BJ)": 28.7, "r²SCAN-D4": 25.9, "LC-ωPBE-D3(BJ)": 24.6, "ωB97M-V in C-PCM": 33.3}, "energy_without_thermal_terms_by_ωB97M-V_kJ_per_mol": -34.7, "centre": "Si2", "centre's_charge": 1.97, "centre's_neighbours": [{"atoms": "Si2–O8", "group": "O(Si), which leaves", "length_ang": 1.669, "bond_order": 0.66, "charge": -1.02, "hydrogen_bonds_accepted": 1}, {"atoms": "Si2–F1", "group": "F", "length_ang": 1.627, "bond_order": 0.62, "charge": -0.58, "hydrogen_bonds_accepted": 0, "angle_from_the_leaving_atom": 121}, {"atoms": "Si2–F3", "group": "F", "length_ang": 1.666, "bond_order": 0.55, "charge": -0.63, "hydrogen_bonds_accepted": 0, "angle_from_the_leaving_atom": 95}, {"atoms": "Si2–O4", "group": "O(Si)", "length_ang": 1.654, "bond_order": 0.69, "charge": -1.02, "hydrogen_bonds_accepted": 0, "angle_from_the_leaving_atom": 113}, {"atoms": "Si2–O13", "group": "O(P)", "length_ang": 1.89, "bond_order": 0.4, "charge": -0.97, "hydrogen_bonds_accepted": 0, "angle_from_the_leaving_atom": 87}]}, {"point": "saddle 2", "what": "Between the two ends of its descents, H25 moves from O14 to O8.", "unstable_mode_per_cm": "491i", "that_mode_mostly_changes": ["O14–H25", "O8–H25"], "free_energy_at_25_C_kJ_per_mol": {"ωB97M-V": 46.4, "PBE0-D3(BJ)": 40.7, "r²SCAN-D4": 34.8, "LC-ωPBE-D3(BJ)": 40.5, "ωB97M-V in C-PCM": 51.4}, "energy_without_thermal_terms_by_ωB97M-V_kJ_per_mol": -16.5, "centre": "Si2", "centre's_charge": 1.98, "centre's_neighbours": [{"atoms": "Si2–O8", "group": "OH(Si), which leaves", "length_ang": 1.89, "bond_order": 0.42, "charge": -0.91, "hydrogen_bonds_accepted": 0}, {"atoms": "Si2–F1", "group": "F", "length_ang": 1.691, "bond_order": 0.52, "charge": -0.61, "hydrogen_bonds_accepted": 1, "angle_from_the_leaving_atom": 176}, {"atoms": "Si2–F3", "group": "F", "length_ang": 1.62, "bond_order": 0.62, "charge": -0.58, "hydrogen_bonds_accepted": 0, "angle_from_the_leaving_atom": 87}, {"atoms": "Si2–O4", "group": "O(Si)", "length_ang": 1.632, "bond_order": 0.72, "charge": -1.01, "hydrogen_bonds_accepted": 0, "angle_from_the_leaving_atom": 92}, {"atoms": "Si2–O13", "group": "O(P)", "length_ang": 1.663, "bond_order": 0.64, "charge": -0.98, "hydrogen_bonds_accepted": 0, "angle_from_the_leaving_atom": 88}], "other_changing_bonds": [{"atoms": "O8–H25", "length_ang": 1.173, "bond_order": 0.45}, {"atoms": "O14–H25", "length_ang": 1.252, "bond_order": 0.38}]}, {"point": "intermediate 2", "what": "an adduct", "molecules": "Si₃H₇PO₇F₂ + 3 H₂O", "free_energy_at_25_C_kJ_per_mol": {"ωB97M-V": 45.2, "PBE0-D3(BJ)": 42.9, "r²SCAN-D4": 38.7, "LC-ωPBE-D3(BJ)": 42.3, "ωB97M-V in C-PCM": 48.6}, "energy_without_thermal_terms_by_ωB97M-V_kJ_per_mol": -19.9, "centre": "Si2", "centre's_charge": 2.0, "centre's_neighbours": [{"atoms": "Si2–O8", "group": "OH(Si), which leaves", "length_ang": 2.007, "bond_order": 0.34, "charge": -0.86, "hydrogen_bonds_accepted": 0}, {"atoms": "Si2–F1", "group": "F", "length_ang": 1.67, "bond_order": 0.54, "charge": -0.6, "hydrogen_bonds_accepted": 1, "angle_from_the_leaving_atom": 176}, {"atoms": "Si2–F3", "group": "F", "length_ang": 1.61, "bond_order": 0.63, "charge": -0.57, "hydrogen_bonds_accepted": 0, "angle_from_the_leaving_atom": 84}, {"atoms": "Si2–O4", "group": "O(Si)", "length_ang": 1.619, "bond_order": 0.73, "charge": -1.01, "hydrogen_bonds_accepted": 0, "angle_from_the_leaving_atom": 89}, {"atoms": "Si2–O13", "group": "O(P)", "length_ang": 1.649, "bond_order": 0.66, "charge": -0.97, "hydrogen_bonds_accepted": 0, "angle_from_the_leaving_atom": 86}]}, {"point": "saddle 3", "what": "Between the two ends of its descents, Si2–O8 breaks.", "unstable_mode_per_cm": "62i", "that_mode_mostly_changes": ["Si2–O8"], "free_energy_at_25_C_kJ_per_mol": {"ωB97M-V": 47.7, "PBE0-D3(BJ)": 46.9, "r²SCAN-D4": 42.3, "LC-ωPBE-D3(BJ)": 46.5, "ωB97M-V in C-PCM": 50.2}, "energy_without_thermal_terms_by_ωB97M-V_kJ_per_mol": -18.1, "centre": "Si2", "centre's_charge": 2.01, "centre's_neighbours": [{"atoms": "Si2–O8", "group": "OH(Si), which leaves", "length_ang": 2.103, "bond_order": 0.29, "charge": -0.87, "hydrogen_bonds_accepted": 0}, {"atoms": "Si2–F1", "group": "F", "length_ang": 1.658, "bond_order": 0.56, "charge": -0.6, "hydrogen_bonds_accepted": 1, "angle_from_the_leaving_atom": 175}, {"atoms": "Si2–F3", "group": "F", "length_ang": 1.604, "bond_order": 0.64, "charge": -0.57, "hydrogen_bonds_accepted": 0, "angle_from_the_leaving_atom": 83}, {"atoms": "Si2–O4", "group": "O(Si)", "length_ang": 1.611, "bond_order": 0.75, "charge": -1.01, "hydrogen_bonds_accepted": 0, "angle_from_the_leaving_atom": 88}, {"atoms": "Si2–O13", "group": "O(P)", "length_ang": 1.642, "bond_order": 0.67, "charge": -0.97, "hydrogen_bonds_accepted": 0, "angle_from_the_leaving_atom": 84}]}, {"point": "the products' complex", "molecules": "Si₃H₇PO₇F₂ + 3 H₂O", "free_energy_at_25_C_kJ_per_mol": {"ωB97M-V": 15.4, "PBE0-D3(BJ)": 4.3, "r²SCAN-D4": 3.1, "LC-ωPBE-D3(BJ)": 10.7, "ωB97M-V in C-PCM": 16.4}, "energy_without_thermal_terms_by_ωB97M-V_kJ_per_mol": -40.9, "centre": "Si2", "centre's_charge": 2.09, "centre's_neighbours": [{"atoms": "Si2–O8", "group": "OH(Si), which leaves", "length_ang": 4.692, "bond_order": 0, "charge": -0.91, "hydrogen_bonds_accepted": 1}, {"atoms": "Si2–F1", "group": "F", "length_ang": 1.588, "bond_order": 0.66, "charge": -0.57, "hydrogen_bonds_accepted": 0}, {"atoms": "Si2–F3", "group": "F", "length_ang": 1.59, "bond_order": 0.66, "charge": -0.56, "hydrogen_bonds_accepted": 0}, {"atoms": "Si2–O4", "group": "O(Si)", "length_ang": 1.582, "bond_order": 0.79, "charge": -1.01, "hydrogen_bonds_accepted": 0}, {"atoms": "Si2–O13", "group": "O(P)", "length_ang": 1.615, "bond_order": 0.72, "charge": -0.97, "hydrogen_bonds_accepted": 0}], "imaginary_modes_counted_as_real_per_cm": ["10i"]}], "barrier": {"at_25_C_kJ_per_mol": {"ωB97M-V": 47.7, "PBE0-D3(BJ)": 46.9, "r²SCAN-D4": 42.3, "LC-ωPBE-D3(BJ)": 46.5, "ωB97M-V in C-PCM": 51.4}, "range_over_the_methods_kJ_per_mol": 9.1, "that_range_as_percent_of_ωB97M-V's_barrier": 19, "by_ωB97M-V_it_runs": "from the separate reactants to saddle 3", "its_parts_by_ωB97M-V_kJ_per_mol": {"energy_in_a_vacuum": -96.8, "the_continuum": 78.7, "zero_point_energy": 6.8, "thermal_enthalpy": -2.1, "minus_T_times_entropy": 61.2}, "the_same_rise_by_the_structures'_B3LYP-D4_kJ_per_mol": 33.0}, "rates": [{"celsius": 25, "barrier_by_ωB97M-V_kJ_per_mol": 47.7, "log10_of_the_rate_per_second_with_1_mol_per_L_of_etchant": {"ωB97M-V": 4.4, "PBE0-D3(BJ)": 4.6, "r²SCAN-D4": 5.4, "LC-ωPBE-D3(BJ)": 4.7, "ωB97M-V in C-PCM": 3.8}, "log10_of_the_dilute_rate_constant_from_the_separate_reactants_by_ωB97M-V_L_per_mol_s": 4.4}, {"celsius": 80, "barrier_by_ωB97M-V_kJ_per_mol": 59.1, "log10_of_the_rate_per_second_with_1_mol_per_L_of_etchant": {"ωB97M-V": 4.1, "PBE0-D3(BJ)": 4.3, "r²SCAN-D4": 4.9, "LC-ωPBE-D3(BJ)": 4.3, "ωB97M-V in C-PCM": 3.5}}, {"celsius": 160, "barrier_by_ωB97M-V_kJ_per_mol": 75.7, "log10_of_the_rate_per_second_with_1_mol_per_L_of_etchant": {"ωB97M-V": 3.8, "PBE0-D3(BJ)": 3.9, "r²SCAN-D4": 4.5, "LC-ωPBE-D3(BJ)": 4.0, "ωB97M-V in C-PCM": 3.2}}], "another_path": {"mechanism": "associative: the centre takes a new group, and the bond breaks afterwards", "points": ["the reactants' complex", "saddle 1", "intermediate 1", {"point": "saddle 4", "what": "Between the two ends of its descents, Si2–O8 breaks and H25 moves from O14 to O8.", "unstable_mode_per_cm": "624i", "that_mode_mostly_changes": ["O8–H25", "O14–H25"], "free_energy_at_25_C_kJ_per_mol": {"ωB97M-V": 48.2, "PBE0-D3(BJ)": 42.4, "r²SCAN-D4": 37.7, "LC-ωPBE-D3(BJ)": 40.6, "ωB97M-V in C-PCM": 55.0}, "energy_without_thermal_terms_by_ωB97M-V_kJ_per_mol": -11.7, "centre": "Si2", "centre's_charge": 1.99, "centre's_neighbours": [{"atoms": "Si2–O8", "group": "OH(Si), which leaves", "length_ang": 1.893, "bond_order": 0.42, "charge": -0.92, "hydrogen_bonds_accepted": 0}, {"atoms": "Si2–F1", "group": "F", "length_ang": 1.627, "bond_order": 0.61, "charge": -0.59, "hydrogen_bonds_accepted": 0, "angle_from_the_leaving_atom": 85}, {"atoms": "Si2–F3", "group": "F", "length_ang": 1.671, "bond_order": 0.54, "charge": -0.63, "hydrogen_bonds_accepted": 0, "angle_from_the_leaving_atom": 174}, {"atoms": "Si2–O4", "group": "O(Si)", "length_ang": 1.634, "bond_order": 0.71, "charge": -1.01, "hydrogen_bonds_accepted": 0, "angle_from_the_leaving_atom": 92}, {"atoms": "Si2–O13", "group": "O(P)", "length_ang": 1.672, "bond_order": 0.63, "charge": -0.97, "hydrogen_bonds_accepted": 0, "angle_from_the_leaving_atom": 89}], "other_changing_bonds": [{"atoms": "O8–H25", "length_ang": 1.207, "bond_order": 0.41}, {"atoms": "O14–H25", "length_ang": 1.215, "bond_order": 0.41}]}, "the products' complex"], "barrier_at_25_C_kJ_per_mol": {"ωB97M-V": 48.2, "PBE0-D3(BJ)": 42.4, "r²SCAN-D4": 37.7, "LC-ωPBE-D3(BJ)": 40.6, "ωB97M-V in C-PCM": 55.0}}, "other_minima": [{"point": "intermediate 3", "what": "an adduct", "molecules": "Si₃H₉PO₈F₂ + 2 H₂O", "free_energy_at_25_C_kJ_per_mol": {"ωB97M-V": 34.0, "PBE0-D3(BJ)": 38.0, "r²SCAN-D4": 28.2, "LC-ωPBE-D3(BJ)": 30.5, "ωB97M-V in C-PCM": 34.3}, "energy_without_thermal_terms_by_ωB97M-V_kJ_per_mol": -42.5, "centre": "Si2", "centre's_charge": 1.9, "centre's_neighbours": [{"atoms": "Si2–O8", "group": "O(Si), which leaves", "length_ang": 1.737, "bond_order": 0.57, "charge": -1.0, "hydrogen_bonds_accepted": 1}, {"atoms": "Si2–F1", "group": "F", "length_ang": 1.689, "bond_order": 0.51, "charge": -0.62, "hydrogen_bonds_accepted": 0, "angle_from_the_leaving_atom": 94}, {"atoms": "Si2–F3", "group": "F", "length_ang": 1.67, "bond_order": 0.54, "charge": -0.63, "hydrogen_bonds_accepted": 0, "angle_from_the_leaving_atom": 95}, {"atoms": "Si2–O4", "group": "O(Si)", "length_ang": 1.779, "bond_order": 0.52, "charge": -1.0, "hydrogen_bonds_accepted": 1, "angle_from_the_leaving_atom": 94}, {"atoms": "Si2–O11", "group": "O(P)", "length_ang": 1.792, "bond_order": 0.49, "charge": -0.96, "hydrogen_bonds_accepted": 0, "angle_from_the_leaving_atom": 93}, {"atoms": "Si2–O16", "group": "OH₂", "length_ang": 1.945, "bond_order": 0.37, "charge": -0.67, "hydrogen_bonds_accepted": 0, "angle_from_the_leaving_atom": 180}]}, {"point": "intermediate 4", "what": "an adduct", "molecules": "Si₃H₉PO₈F₂ + 2 H₂O", "free_energy_at_25_C_kJ_per_mol": {"ωB97M-V": 41.3, "PBE0-D3(BJ)": 44.6, "r²SCAN-D4": 36.0, "LC-ωPBE-D3(BJ)": 36.6, "ωB97M-V in C-PCM": 45.4}, "energy_without_thermal_terms_by_ωB97M-V_kJ_per_mol": -34.4, "centre": "Si2", "centre's_charge": 1.91, "centre's_neighbours": [{"atoms": "Si2–O8", "group": "OH(Si), which leaves", "length_ang": 1.861, "bond_order": 0.43, "charge": -0.85, "hydrogen_bonds_accepted": 0}, {"atoms": "Si2–F1", "group": "F", "length_ang": 1.686, "bond_order": 0.51, "charge": -0.61, "hydrogen_bonds_accepted": 0, "angle_from_the_leaving_atom": 89}, {"atoms": "Si2–F3", "group": "F", "length_ang": 1.669, "bond_order": 0.54, "charge": -0.63, "hydrogen_bonds_accepted": 0, "angle_from_the_leaving_atom": 90}, {"atoms": "Si2–O4", "group": "O(Si)", "length_ang": 1.757, "bond_order": 0.54, "charge": -1.01, "hydrogen_bonds_accepted": 1, "angle_from_the_leaving_atom": 91}, {"atoms": "Si2–O11", "group": "O(P)", "length_ang": 1.738, "bond_order": 0.54, "charge": -0.98, "hydrogen_bonds_accepted": 0, "angle_from_the_leaving_atom": 92}, {"atoms": "Si2–O16", "group": "OH₂", "length_ang": 1.869, "bond_order": 0.42, "charge": -0.67, "hydrogen_bonds_accepted": 0, "angle_from_the_leaving_atom": 178}]}], "ways_into_side_wells": [{"from": "intermediate 1", "to": "intermediate 3", "point": "saddle 5", "what": "Between the two ends of its descents, Si2–O16 forms.", "unstable_mode_per_cm": "76i", "that_mode_mostly_changes": ["Si2–O16"], "free_energy_at_25_C_kJ_per_mol": {"ωB97M-V": 48.0, "PBE0-D3(BJ)": 47.8, "r²SCAN-D4": 40.6, "LC-ωPBE-D3(BJ)": 44.2, "ωB97M-V in C-PCM": 44.6}, "energy_without_thermal_terms_by_ωB97M-V_kJ_per_mol": -16.1, "centre": "Si2", "centre's_charge": 1.95, "centre's_neighbours": [{"atoms": "Si2–O8", "group": "O(Si), which leaves", "length_ang": 1.672, "bond_order": 0.65, "charge": -1.01, "hydrogen_bonds_accepted": 1}, {"atoms": "Si2–F1", "group": "F", "length_ang": 1.691, "bond_order": 0.52, "charge": -0.61, "hydrogen_bonds_accepted": 0, "angle_from_the_leaving_atom": 97}, {"atoms": "Si2–F3", "group": "F", "length_ang": 1.638, "bond_order": 0.6, "charge": -0.59, "hydrogen_bonds_accepted": 0, "angle_from_the_leaving_atom": 110}, {"atoms": "Si2–O4", "group": "O(Si)", "length_ang": 1.717, "bond_order": 0.6, "charge": -1.0, "hydrogen_bonds_accepted": 1, "angle_from_the_leaving_atom": 105}, {"atoms": "Si2–O11", "group": "O(P)", "length_ang": 1.765, "bond_order": 0.52, "charge": -0.96, "hydrogen_bonds_accepted": 0, "angle_from_the_leaving_atom": 97}, {"atoms": "Si2–O16", "group": "OH₂", "length_ang": 3.032, "bond_order": 0.05, "charge": -0.73, "hydrogen_bonds_accepted": 1, "angle_from_the_leaving_atom": 172}]}, {"from": "intermediate 3", "to": "intermediate 4", "point": "saddle 6", "what": "Between the two ends of its descents, H27 moves from O15 to O8.", "unstable_mode_per_cm": "375i", "that_mode_mostly_changes": ["O15–H27", "O8–H27"], "free_energy_at_25_C_kJ_per_mol": {"ωB97M-V": 39.0, "PBE0-D3(BJ)": 40.9, "r²SCAN-D4": 31.1, "LC-ωPBE-D3(BJ)": 33.1, "ωB97M-V in C-PCM": 43.3}, "energy_without_thermal_terms_by_ωB97M-V_kJ_per_mol": -34.0, "note": "By ωB97M-V, with the thermal terms, it lies under a neighbouring minimum, and so is no barrier from that side.", "centre": "Si2", "centre's_charge": 1.91, "centre's_neighbours": [{"atoms": "Si2–O8", "group": "OH(Si), which leaves", "length_ang": 1.831, "bond_order": 0.46, "charge": -0.88, "hydrogen_bonds_accepted": 0}, {"atoms": "Si2–F1", "group": "F", "length_ang": 1.687, "bond_order": 0.51, "charge": -0.61, "hydrogen_bonds_accepted": 0, "angle_from_the_leaving_atom": 90}, {"atoms": "Si2–F3", "group": "F", "length_ang": 1.669, "bond_order": 0.54, "charge": -0.63, "hydrogen_bonds_accepted": 0, "angle_from_the_leaving_atom": 91}, {"atoms": "Si2–O4", "group": "O(Si)", "length_ang": 1.76, "bond_order": 0.54, "charge": -1.01, "hydrogen_bonds_accepted": 1, "angle_from_the_leaving_atom": 92}, {"atoms": "Si2–O11", "group": "O(P)", "length_ang": 1.746, "bond_order": 0.54, "charge": -0.98, "hydrogen_bonds_accepted": 0, "angle_from_the_leaving_atom": 92}, {"atoms": "Si2–O16", "group": "OH₂", "length_ang": 1.889, "bond_order": 0.41, "charge": -0.67, "hydrogen_bonds_accepted": 0, "angle_from_the_leaving_atom": 178}], "other_changing_bonds": [{"atoms": "O8–H27", "length_ang": 1.157, "bond_order": 0.46}, {"atoms": "O15–H27", "length_ang": 1.27, "bond_order": 0.36}]}], "net_reaction": {"about": "That bond's reaction with the neutral reagent, between separate molecules in the continuum with no explicit water, each at 1 mol/L but for water, which is pure. Against eight measured equilibria, ωB97M-V's net reactions are 28 kJ/mol (109%) too favourable for the four in which HF replaces a borate's OH, and 6 (47%) off on average for the rest.", "smiles": "F[Si]1(F)O[SiH2]O[SiH2]O1 + O=P(O)(O)O >> O=P(O)(O)O[Si](F)(F)O[SiH2]O[SiH2]O", "free_energy_at_25_C_kJ_per_mol": {"ωB97M-V": 13.8, "PBE0-D3(BJ)": 8.0, "r²SCAN-D4": 8.5, "LC-ωPBE-D3(BJ)": 9.5, "CCSD(T)": 15.5, "ωB97M-V in C-PCM": 16.4}, "energy_without_thermal_terms_by_ωB97M-V_kJ_per_mol": -33.8}, "other_saddles_or_held_points": {"about": "These are the structures' own B3LYP-D4 energies, with no thermal terms, above the reactants' complex. None is on the paths above.", "list": [{"between": ["the products' complex", "intermediate 4"], "is_a_saddle": true, "energy_kJ_per_mol": 16.1, "changing_bonds_ang": ["Si–O 2.44", "O–H 1.05", "O–H 1.46"]}]}, "starts_in_the_search": 10266, "series": ["SiF₂ in a ring of O and SiH₂, in which what changes is the ring's size", "SiF₂–O in the ring SiF₂O(SiH₂O)₂ with each etchant"], "structures_ang": {"the separate cluster": ["F -2.806 -0.756 0.411", "Si -1.591 0.265 0.480", "F -2.207 1.591 1.102", "O -0.420 -0.311 1.424", "Si 1.194 -0.640 1.142", "O 1.447 -0.240 -0.437", "Si 0.514 0.356 -1.658", "O -1.006 0.550 -0.993", "H 2.010 0.212 2.021", "H 1.424 -2.079 1.348", "H 0.427 -0.621 -2.755", "H 1.014 1.671 -2.086"], "the reactants' complex": ["F 1.250 2.688 -3.452", "Si 0.959 2.095 -1.998", "F 1.685 0.684 -2.040", "O 1.582 3.096 -0.905", "Si 0.885 3.879 0.394", "O -0.735 3.615 0.260", "Si -1.664 2.627 -0.672", "O -0.643 1.956 -1.823", "O 1.386 -1.447 0.414", "P 0.187 -0.559 0.937", "O -0.004 -0.827 2.471", "O -1.126 -1.147 0.296", "O 0.458 0.868 0.665", "O 0.965 -4.068 0.681", "O -0.248 -3.337 3.071", "O -1.476 -0.839 -2.268", "H 1.146 5.320 0.233", "H 1.427 3.362 1.657", "H -2.649 3.449 -1.397", "H -2.307 1.566 0.110", "H 1.251 -2.437 0.478", "H -0.138 -1.801 2.740", "H -1.172 -3.629 3.111", "H -1.220 -1.051 -0.708", "H 1.758 -4.626 0.733", "H 0.122 -3.745 2.254", "H 0.417 -4.463 -0.016", "H -0.842 -1.331 -2.814", "H -1.257 0.100 -2.411"], "saddle 1": ["F 1.881 -1.265 1.040", "Si 0.459 -1.931 0.728", "F 0.906 -3.450 1.107", "O -0.028 -2.133 -0.811", "Si -1.458 -1.609 -1.474", "O -2.490 -1.343 -0.213", "Si -2.299 -1.173 1.414", "O -0.764 -1.709 1.795", "O -0.286 2.679 -0.251", "P 0.546 1.559 0.460", "O 2.027 1.641 -0.072", "O 0.615 2.030 1.939", "O -0.045 0.203 0.256", "O 0.336 0.228 3.747", "O -0.183 2.308 -2.813", "O 2.024 0.600 -2.508", "H -1.993 -2.711 -2.294", "H -1.271 -0.391 -2.277", "H -2.476 0.226 1.834", "H -3.253 -2.065 2.097", "H -0.953 1.798 -3.111", "H 2.134 1.241 -0.987", "H 1.183 -0.062 4.124", "H 0.529 1.302 2.658", "H -0.029 -0.562 3.304", "H 0.572 1.678 -2.859", "H -0.304 2.580 -1.268", "H 1.818 -0.349 -2.483", "H 2.803 0.682 -3.083"], "intermediate 1": ["F 1.957 -1.277 1.202", "Si 0.460 -1.749 0.774", "F 0.836 -3.317 1.192", "O 0.004 -2.124 -0.771", "Si -1.416 -1.666 -1.478", "O -2.479 -1.355 -0.251", "Si -2.358 -1.169 1.383", "O -0.826 -1.627 1.830", "O -0.183 2.499 -0.150", "P 0.764 1.441 0.481", "O 2.166 1.517 -0.203", "O 0.994 1.874 1.944", "O 0.150 0.065 0.341", "O 0.149 0.321 3.768", "O -0.307 2.308 -2.693", "O 1.995 0.728 -2.693", "H -1.921 -2.797 -2.277", "H -1.247 -0.460 -2.308", "H -2.598 0.239 1.747", "H -3.320 -2.069 2.045", "H -1.076 1.781 -2.964", "H 2.177 1.209 -1.167", "H 0.867 -0.018 4.327", "H 0.663 1.245 2.700", "H -0.218 -0.464 3.313", "H 0.472 1.728 -2.859", "H -0.286 2.443 -1.178", "H 1.851 -0.230 -2.761", "H 2.733 0.925 -3.294"], "saddle 2": ["F 1.752 -1.577 -0.855", "Si 0.514 -1.278 0.258", "F 1.012 -2.531 1.156", "O -0.648 -1.467 -0.874", "Si -2.250 -1.354 -1.203", "O -3.018 -1.385 0.258", "Si -2.350 -1.502 1.755", "O -0.773 -0.966 1.607", "O -0.373 1.951 -0.400", "P 0.887 1.759 0.503", "O 2.146 2.328 -0.242", "O 0.707 2.384 1.836", "O 1.152 0.217 0.609", "O -0.052 0.428 3.453", "O 0.072 1.536 -2.890", "O 2.614 0.664 -2.240", "H -2.657 -2.524 -2.002", "H -2.542 -0.084 -1.890", "H -3.037 -0.610 2.703", "H -2.364 -2.912 2.190", "H -0.475 0.839 -3.285", "H 2.434 1.768 -1.030", "H 0.706 0.051 3.930", "H 0.278 1.253 2.990", "H -0.392 -0.332 2.518", "H 0.986 1.171 -2.857", "H -0.248 1.775 -1.407", "H 2.482 -0.221 -1.841", "H 3.438 0.621 -2.750"], "intermediate 2": ["F 1.818 -1.594 -0.878", "Si 0.586 -1.305 0.212", "F 1.053 -2.514 1.166", "O -0.603 -1.514 -0.867", "Si -2.199 -1.407 -1.234", "O -2.994 -1.332 0.209", "Si -2.430 -1.369 1.746", "O -0.798 -0.982 1.630", "O -0.428 1.886 -0.377", "P 0.845 1.734 0.515", "O 2.081 2.332 -0.246", "O 0.670 2.350 1.849", "O 1.154 0.193 0.606", "O 0.048 0.358 3.591", "O 0.032 1.537 -2.873", "O 2.608 0.714 -2.272", "H -2.600 -2.624 -1.959", "H -2.456 -0.180 -2.006", "H -3.078 -0.339 2.574", "H -2.583 -2.727 2.301", "H -0.507 0.846 -3.288", "H 2.379 1.785 -1.039", "H 0.842 -0.010 4.010", "H 0.347 1.171 3.111", "H -0.407 -0.480 2.461", "H 0.951 1.182 -2.853", "H -0.297 1.735 -1.388", "H 2.546 -0.187 -1.899", "H 3.420 0.741 -2.801"], "saddle 3": ["F 1.857 -1.582 -1.003", "Si 0.678 -1.343 0.137", "F 1.206 -2.519 1.091", "O -0.577 -1.588 -0.844", "Si -2.197 -1.596 -1.113", "O -2.919 -1.520 0.364", "Si -2.327 -1.407 1.888", "O -0.700 -1.066 1.702", "O -0.564 1.770 -0.346", "P 0.758 1.695 0.481", "O 1.916 2.373 -0.333", "O 0.613 2.285 1.829", "O 1.170 0.172 0.534", "O 0.296 0.270 3.636", "O -0.238 1.368 -2.854", "O 2.447 0.828 -2.415", "H -2.556 -2.863 -1.774", "H -2.576 -0.418 -1.910", "H -2.960 -0.292 2.615", "H -2.504 -2.697 2.582", "H -0.374 2.166 -3.388", "H 2.208 1.855 -1.147", "H 1.153 -0.051 3.958", "H 0.492 1.093 3.124", "H -0.254 -0.596 2.504", "H 0.729 1.186 -2.895", "H -0.476 1.632 -1.364", "H 2.477 -0.086 -2.072", "H 3.223 0.934 -2.987"], "the products' complex": ["F -1.721 1.927 -2.475", "Si -0.570 0.903 -2.088", "F 0.407 0.857 -3.341", "O -1.158 -0.540 -1.814", "Si -1.918 -1.890 -1.246", "O -2.438 -1.606 0.271", "Si -2.607 -0.540 1.512", "O -1.205 -0.426 2.366", "O 1.000 -0.098 0.906", "P 1.267 1.254 0.336", "O 2.664 1.450 -0.302", "O 1.120 2.435 1.321", "O 0.213 1.549 -0.833", "O -0.491 2.124 3.254", "O 2.042 -2.207 -0.573", "O 3.270 -0.298 -2.016", "H -3.067 -2.168 -2.124", "H -0.930 -2.983 -1.232", "H -3.640 -1.041 2.436", "H -2.966 0.774 0.931", "H 1.576 -1.553 -0.004", "H 2.933 0.756 -1.039", "H -0.830 1.208 3.129", "H -0.038 2.121 4.112", "H -0.358 -0.359 1.844", "H 0.468 2.315 2.123", "H 1.342 -2.742 -0.978", "H 2.817 -0.129 -2.857", "H 2.819 -1.092 -1.619"], "saddle 4": ["F 1.603 -2.542 1.064", "Si 0.825 -1.485 0.102", "F 1.885 -1.827 -1.143", "O -0.485 -1.909 -0.777", "Si -2.117 -1.926 -0.871", "O -2.671 -1.405 0.591", "Si -1.864 -1.104 1.987", "O -0.235 -1.136 1.631", "O -0.654 1.654 0.133", "P 0.860 1.553 0.507", "O 1.693 2.494 -0.430", "O 1.094 1.897 1.933", "O 1.336 0.106 0.128", "O 1.096 -0.240 3.436", "O -1.117 1.618 -2.384", "O 1.590 1.742 -2.958", "H -2.580 -3.304 -1.122", "H -2.573 -0.997 -1.922", "H -2.225 0.228 2.505", "H -2.159 -2.163 2.972", "H -1.555 0.816 -2.708", "H 1.699 2.242 -1.406", "H 1.244 0.663 3.017", "H 1.967 -0.662 3.538", "H 0.454 -0.782 2.558", "H -0.205 1.595 -2.755", "H -0.879 1.606 -0.870", "H 2.059 0.908 -3.124", "H 1.914 2.362 -3.632"], "intermediate 3": ["F -1.190 -1.724 1.716", "Si -0.467 -0.989 0.378", "F -0.639 -2.377 -0.533", "O -0.510 0.574 1.226", "Si -0.214 0.824 2.825", "O 0.989 -0.209 3.287", "Si 1.690 -1.443 2.435", "O 1.151 -1.358 0.890", "O 1.940 1.345 -1.921", "P 0.433 1.204 -1.644", "O 0.099 -0.181 -1.117", "O -0.272 1.474 -3.003", "O -0.061 2.267 -0.613", "O -2.678 0.480 -2.687", "O 3.183 -0.457 -0.725", "O -2.274 -0.562 -0.202", "H -1.410 0.571 3.654", "H 0.248 2.218 2.986", "H 1.336 -2.724 3.082", "H 3.155 -1.252 2.429", "H 3.484 -1.153 -1.331", "H -2.923 -0.180 -3.357", "H -1.240 1.182 -2.995", "H -3.419 1.109 -2.662", "H -2.706 0.086 0.380", "H 2.530 0.599 -1.442", "H 2.465 -0.869 -0.177", "H -2.406 -0.229 -1.131", "H -0.294 1.774 0.253"], "intermediate 4": ["F -0.982 -1.795 1.587", "Si -0.425 -1.004 0.206", "F -0.304 -2.464 -0.593", "O -0.571 0.534 1.044", "Si -0.416 0.831 2.650", "O 0.872 -0.063 3.190", "Si 1.756 -1.230 2.459", "O 1.318 -1.203 0.827", "O 1.981 1.226 -2.187", "P 0.540 1.150 -1.833", "O 0.118 -0.217 -1.245", "O -0.332 1.388 -3.123", "O 0.092 2.240 -0.780", "O -2.826 0.779 -2.344", "O 3.120 -0.827 -0.840", "O -2.195 -0.864 -0.377", "H -1.616 0.448 3.417", "H -0.107 2.264 2.823", "H 1.456 -2.548 3.037", "H 3.192 -0.906 2.494", "H 2.830 -0.041 -1.377", "H -3.394 0.342 -3.002", "H -1.304 1.230 -2.957", "H -3.336 1.546 -2.032", "H -2.859 -0.755 0.325", "H 3.949 -0.566 -0.407", "H 2.103 -1.049 0.107", "H -2.430 -0.224 -1.121", "H -0.231 1.774 0.051"], "saddle 5": ["F -0.843 -1.833 1.874", "Si -0.217 -1.152 0.458", "F -0.971 -2.346 -0.372", "O -0.386 0.395 1.184", "Si 0.110 0.715 2.739", "O 1.442 -0.218 3.015", "Si 2.140 -1.471 2.197", "O 1.379 -1.573 0.726", "O 1.751 1.017 -2.281", "P 0.293 0.955 -1.789", "O 0.012 -0.386 -1.115", "O -0.590 1.182 -3.026", "O 0.001 2.093 -0.753", "O -3.038 1.145 -2.536", "O 3.183 -0.797 -1.301", "O -2.958 0.029 -0.073", "H -0.938 0.401 3.726", "H 0.490 2.139 2.783", "H 1.965 -2.717 2.966", "H 3.561 -1.172 1.951", "H 2.390 0.273 -1.897", "H -3.416 2.037 -2.479", "H -1.636 1.204 -2.844", "H -3.092 0.768 -1.616", "H -3.782 -0.306 0.314", "H 3.357 -1.499 -1.950", "H 2.583 -1.198 -0.632", "H -2.597 0.640 0.590", "H -0.193 1.674 0.138"], "saddle 6": ["F -1.026 -1.678 1.694", "Si -0.449 -0.903 0.311", "F -0.489 -2.343 -0.533", "O -0.503 0.633 1.168", "Si -0.248 0.905 2.766", "O 0.994 -0.081 3.245", "Si 1.760 -1.297 2.455", "O 1.272 -1.214 0.850", "O 1.998 1.338 -1.966", "P 0.532 1.244 -1.718", "O 0.094 -0.123 -1.153", "O -0.248 1.461 -3.068", "O -0.010 2.338 -0.714", "O -2.715 0.541 -2.564", "O 3.052 -0.783 -0.743", "O -2.242 -0.623 -0.217", "H -1.438 0.601 3.585", "H 0.164 2.313 2.934", "H 1.394 -2.598 3.038", "H 3.217 -1.077 2.455", "H 3.144 -1.512 -1.379", "H -3.041 -0.092 -3.226", "H -1.210 1.201 -2.994", "H -3.415 1.211 -2.484", "H -2.776 -0.133 0.431", "H 2.764 0.020 -1.269", "H 2.105 -1.038 0.066", "H -2.410 -0.196 -1.112", "H -0.270 1.883 0.144"]}, "run_times": ["search by a learned potential (OrbMol-v2) plus a model of solvation (29 atoms): 822 s on 32 vCPUs (AMD EPYC).", "convergence of saddles, with the descents to their ends, by B3LYP-D4 in C-PCM water, in PySCF, 9 runs (29 atoms): 830 to 2,391 s each on 16 vCPUs (AMD EPYC, Intel Xeon).", "relaxation of the lowest candidates by B3LYP-D4 in C-PCM water, in PySCF, 9 runs (29 atoms): 94 to 1,100 s each on 16 vCPUs (AMD EPYC, Intel Xeon).", "vibrations by B3LYP-D4 in C-PCM water, in PySCF, 14 runs (29 atoms): 746 to 1,342 s each on 32 vCPUs (AMD EPYC, Intel Xeon).", "def2-TZVPD single points in PySCF, in four functionals in SMD water, and in ωB97M-V also in C-PCM and a vacuum, 15 runs (29 atoms): 831 to 1,408 s each on 8 vCPUs (AMD EPYC, Intel Xeon).", "search by a learned potential (OrbMol-v2) plus a model of solvation, 4 runs (12 to 20 atoms): 17 to 428 s each on 16 vCPUs (AMD EPYC, Intel Xeon).", "relaxation of the lowest candidates by B3LYP-D4 in C-PCM water, in PySCF, 4 runs (8 to 17 atoms): 34 to 276 s each on 4 vCPUs (AMD EPYC, Intel Xeon).", "vibrations by B3LYP-D4 in C-PCM water, in PySCF, 4 runs (12 to 20 atoms): 109 to 605 s each on 16 vCPUs (AMD EPYC, Intel Xeon).", "def2-TZVPD single points in PySCF, in four functionals in SMD water, and in ωB97M-V also in C-PCM and a vacuum, 5 runs (8 to 20 atoms): 177 to 686 s each on 4 vCPUs (AMD EPYC, Intel Xeon).", "search by a learned potential (OrbMol-v2) plus a model of solvation (8 atoms): 161 s on 4 vCPUs (AMD EPYC).", "vibrations by B3LYP-D4 in C-PCM water, in PySCF (8 atoms): 79 s on 4 vCPUs (AMD EPYC).", "relaxation of the lowest candidates by B3LYP-D4 in C-PCM water, in PySCF (20 atoms): 415 s on 8 vCPUs (AMD EPYC)."]}